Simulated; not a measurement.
{"formula": "Sc2Co", "space_group": "I4/mcm", "property": "relaxed structure and ground state", "method": {"name": "r²SCAN+D3", "program": "dft", "in_general": "The crystal is relaxed with density functional theory in a plane-wave PAW code, using r²SCAN+D3, with spin. That is r²SCAN, a meta-GGA functional, with the D3(BJ) correction for dispersion forces. DFT starts from a learned potential's guess (PET-MAD or PET-OMat) where that lies near the starting structure, and from the starting structure too where the guess goes far. A few collinear magnetic orders are tried wherever a moment survives, and the relaxation keeps the starting symmetry unless such an order lowers it. All this is at 0 K, for perfectly ordered crystals, without zero-point energy, spin–orbit coupling or a Hubbard U. D3 adds an attraction between pairs of atoms, whose strength goes by their elements and their numbers of neighbours. It is used with Becke–Johnson damping and without its three-body term. D4 has one, but its pair terms differ too, since they depend on charges and have other fitted numbers. In the binding between layers, chains or molecules, that difference outweighed the triples in about half of 38 crystals that we compared. For some elements the pairs' strength can change abruptly with the number of neighbours, which put steps of up to 75 meV per atom in the energies of their measured crystals as we scaled the cells. Such steps turned up with Cr, Mn, Fe, Co, Ni, Ge, Mo, Tc, Ru, Pd, In, Sn, W, Re, Tl and Pb, though seldom with some of them.", "caveats": ["In our tests, without D3, r²SCAN made most magnetic metals' net moments too large, a few by over half. A weak moment can be several times too large, and even a large one may not be real.", "r²SCAN puts the magnetic metals Cr, Fe and Co too low in energy beside many of their compounds, so one that has been made can seem unstable, most of all where that element is among its competing phases. In our tests, the formation energies of CoSb, Co₂P, Zr₂Co, HfCo₂, FeGe, FeSi and Cr₃Si lay about 0.1 to 0.2 eV per atom above measured ones, but those of Pt's alloys with Cr or Fe (CrPt₃, FePt, FePt₃ and Fe₃Pt) lay about as far below."]}, "notes": ["r²SCAN puts the magnetic metals Cr, Fe and Co too low in energy beside many of their compounds, so one that has been made can seem unstable, most of all where that element is among its competing phases. In our tests, the formation energies of CoSb, Co₂P, Zr₂Co, HfCo₂, FeGe, FeSi and Cr₃Si lay about 0.1 to 0.2 eV per atom above measured ones, but those of Pt's alloys with Cr or Fe (CrPt₃, FePt, FePt₃ and Fe₃Pt) lay about as far below.", "In our tests, without D3, r²SCAN made most magnetic metals' net moments too large, a few by over half. A weak moment can be several times too large, and even a large one may not be real.", "The dispersion term of r²SCAN+D3 can change abruptly with an atom's number of neighbours. As we scaled measured crystals' cells, this put steps of up to 15 meV per atom in the energies of some with Co. We didn't check this crystal or its elements' references for such a step. One could make its cell and energy wrong."], "values": {"volume_Å3_per_atom": 18.33, "density_g_per_cm3": 4.49, "formation_energy_eV_per_atom": -0.141, "band_gap_eV": 0.0, "magnetic_order": "antiferromagnetic", "net_spin_moment_μB_per_formula_unit": 0.0, "largest_atomic_spin_moment_μB": 0.77}, "structure": {"cell": {"a": 6.277, "c": 5.582}, "sites": [["Sc", "8h", 0.1789, 0.6789, 0], ["Co", "4a", 0, 0, 0.25]], "relaxed_in": "r²SCAN+D3", "starting_structure": "a measured one from the Crystallography Open Database", "before_relaxation": {"space_group": "I4/mcm", "cell": {"a": 6.377, "c": 5.618}, "sites": [["Sc", "8h", 0.1744, 0.6744, 0], ["Co", "4a", 0, 0, 0.25]]}}, "measured": ["Measured at an unlisted temperature: a = 6.377 Å and c = 5.618 Å (Havinga et al., Journal of the Less-Common Metals 27, 169, 1972; COD 1524513). The relaxed volume is 3.7% smaller. In the measured cell, the relaxed fractional coordinates put every atom within 0.05 Å of its measured place."], "notes_on_the_results": {"notes": ["Relaxed Sc₂Co: space group I4/mcm, 6 atoms in the primitive cell, 18.33 Å³ per atom, 4.49 g/cm³", "Neighbours: Sc has 4 Co at 2.70 Å and 11 Sc at 3.06 to 3.58 Å. Co has 8 Sc at 2.70 Å and 2 Co at 2.79 Å.", "Formation energy: −0.141 eV per atom, from hcp Sc (space group P6_3/mmc, ferromagnetic in r²SCAN+D3, unlike the real metal; the moments lower it by about 40 meV per atom) and ferromagnetic fcc Co (space group Fm-3m; r²SCAN+D3 puts this form 24 meV per atom lower than hcp Co).", "Magnetism: antiferromagnetic, with no net moment. Spins are opposed in all of the Co–Co pairs at 2.79 Å. The spins form alternating (001) layers, 2.8 Å apart. The moments within atomic spheres, whose radii are about 0.4 of each atom's shortest bond and so grow with it, are Co ±0.77 μB.", "This is the lowest state found from 17 collinear starts. On the structure relaxed from parallel spins, rougher runs with fewer k-points give the states these energies in meV per Co, by the share of pairs that are opposed: this order (all of Co–Co at 2.80 Å and none at 4.41 Å), −9.9; Co opposed to Sc (all of Co–Sc at 2.69 Å, none of Co–Co at 2.80 Å and none at 4.41 Å) (0.2 μB on Sc and 0.4 μB on Co), 0; all of Co–Co at 2.80 Å and all at 4.41 Å, +0.3. With each relaxed and with the full k-points, this state lies 10.8 meV per Co below the state that parallel spins led to. Some spins of a parallel start turned over by themselves, so there is no relaxed parallel state to compare with. The list leaves out the state without moments, which lies at +8.2.", "Band gap (r²SCAN+D3): none, so it is a metal. The density of states at the Fermi level, averaged over about 0.1 eV, is 0.98 per eV per atom."]}, "run_times": {"this_calculation": ["r²SCAN+D3 single point, 19 runs: from 9 s (6 atoms, 5×5×5 k-mesh, spin-polarised) to 65 s (12 atoms, 144 k-points, spin-polarised, light settings) on 4 vCPUs, summing to 9.8 min.", "r²SCAN+D3 single point, 2 runs (12 atoms, spin-polarised): 8 s (144 k-points, light settings) and 40 s (384 k-points) on 16 vCPUs (Intel Xeon).", "r²SCAN+D3 relaxation, 2 runs (spin-polarised, 5 steps): 10 s (6 atoms, 7×7×7 k-mesh) and 55 s (12 atoms, 180 k-points) on 16 vCPUs (AMD EPYC).", "r²SCAN+D3 single point with band energies (12 atoms, 384 k-points, bands at 123 k-points, spin-polarised): 21 s on 16 vCPUs (AMD EPYC).", "s-dftd3, D3 dispersion energies at several volumes (6 atoms): 1 s on 4 vCPUs (AMD EPYC).", "Together these used 75 vCPU-minutes."]}}